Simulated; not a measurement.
{"formula": "CsMnS2", "space_group": "C2/c", "property": "band gap", "method": {"name": "HSE06, without phonons or spin–orbit coupling", "program": "dft", "known_error": "In our tests on 44 magnetic insulators of 3d metals, HSE06 missed the measured gap, mostly an edge of absorption, by 0.7 eV on average, and was usually too wide."}, "notes": ["Whether the gap is direct is judged in the zone of the magnetic cell, which is twice as large as the crystal's primitive cell and folds its bands.", "HSE06 can hold up moments and open a false gap in a compound that is really a metal, as many with one d electron or a mixed valence are.", "The remaining notes are on the crystal's structure and ground state.", "r²SCAN+rVV10 can choose the wrong magnetic order, or give one to a crystal that really has none."], "structure": {"cell": {"a": 7.687, "b": 11.629, "c": 5.771, "beta": 111.24}, "sites": [["Cs", "4e", 0, 0.1543, 0.25], ["Mn", "4e", 0, 0.505, 0.25], ["S", "8f", 0.1997, 0.4169, 0.1026]], "relaxed_in": "r²SCAN+rVV10", "starting_structure": "a calculated one, made by putting other elements into a structure from the Materials Project or the Crystallography Open Database and relaxing it with the learned potential PET-OMat"}, "values": {"band_gap_eV": 1.21, "gap_type": "indirect", "least_direct_gap_eV": 1.34}, "ground_state": {"method": "r²SCAN+rVV10", "program": "dft", "energy_above_hull_meV_per_atom": 39, "band_gap_eV": 0.35, "magnetic_order": "antiferromagnetic"}, "run_times": {"this_property": ["HSE06 single point with band energies (16 atoms, 18 k-points, bands at 8 k-points, spin-polarised): 27 s on 16 vCPUs (Intel Xeon)."]}}